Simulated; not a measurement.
{"material": "amorphous Ti₀.₆La₀.₄O₁.₈ on 4H-SiC", "family": "amorphous insulators on GaN and silicon carbide", "design": {"channel": "4H-SiC", "host": "Ti", "guest": "La", "share": 0.4, "nitrogen": 0}, "what": "one cell of amorphous Ti₀.₆La₀.₄O₁.₈", "formula": "La14Ti21O63", "method": "Quenched from the melt with the learned potential PET-MAD, which also gave the vibrations, and relaxed with its cell in r²SCAN (our DFT code). The gap with vibrations is from one snapshot, so its difference from the gap at rest is noisy. A gap is at Γ. It passes over one filled level for every 20 anions, and up to as many empty ones that are spread over fewer than ten atoms. The optical permittivity is from r²SCAN in VASP.", "check_against_measurements": {"summary": "Barriers for holes were compared with 18 photoemission values from three groups, mostly of simple oxides on GaN. A change of insulator within one group's values was 0.63 eV off, against 1.03 eV for predicting no change, but among the metal oxides alone it was hardly better than predicting no change. Barriers for electrons failed the same check (1.6 eV off, no better than no change), and oxynitrides, the interface's own dipole and the other properties are unchecked.", "properties": {"barrier for holes": {"bar": "missed, with an error in a change of 0.63 eV, where 0.5 was allowed and predicting no change gives 1.03", "least_change_taken_as_resolved": "0.65 eV"}}, "failed": {"barrier for electrons": "an error in a change of 1.63 eV, against a bar of 0.50 and 1.60 for predicting no change"}}, "known_limit": "Against 12 measured cases on GaN and SiC, ten of this method's conduction edges were within about 0.8 eV, as often high as low. MgO's was about 3 eV too low, and that of an oxide of Al and Ti 1.5 eV too high. So a change in the barrier for electrons between insulators was no better than predicting none.", "caveats": ["By our own rule, a cell is partly crystallised if its cations' strongest Bragg peak is over half a perfect crystal's. Glassy ones have 0.15 to 0.4 of it, and some lie between.", "The hybrid's gaps of these glasses can miss those of real films by about 2 eV either way. Silica's is 9.9 eV against a measured 8.9 (Afanas'ev and Stesmans, 2000), and MgO's barriers on GaN are 2.3 eV for holes and 0.1 for electrons, against a measured 1.2 and 2.8 (Supardan and colleagues, 2019)."], "quench_ps": 14.4, "partly_crystallised": false, "density_g_cm3": 4.812, "optical_permittivity_zz": 4.435, "gap_ev": {"r2scan": 3.514, "hse06": 4.534, "dielectric_dependent_pbe0": 5.071, "dielectric_dependent_pbe0_with_vibrations": 4.87}, "cations": {"La": {"anions_around": 7.714, "median_bond_angstrom": 2.531}, "Ti": {"anions_around": 5.381, "median_bond_angstrom": 1.922}}, "largest_force_left_ev_angstrom": 0.037, "structure_from_learned_potential": {"lattice_angstrom": [[11.176, 0.0, 0.0], [0.0, 11.176, 0.0], [0.0, 0.0, 11.176]], "sites_fractional": [["O", 0.8073, 0.2565, 0.899], ["O", 0.8891, 0.8639, 0.7415], ["O", 0.3909, 0.7475, 0.232], ["O", 0.6277, 0.0034, 0.5625], ["La", 0.6772, 0.5791, 0.48], ["Ti", 0.6464, 0.9007, 0.9236], ["O", 0.7987, 0.9773, 0.9304], ["La", 0.7186, 0.1866, 0.4604], ["Ti", 0.1576, 0.3977, 0.2079], ["O", 0.193, 0.432, 0.7862], ["O", 0.4558, 0.5715, 0.4205], ["La", 0.1719, 0.912, 0.429], ["O", 0.4074, 0.9023, 0.6938], ["O", 0.1355, 0.6381, 0.7309], ["O", 0.6357, 0.8643, 0.7452], ["La", 0.3989, 0.4746, 0.9079], ["O", 0.7326, 0.7582, 0.9385], ["O", 0.5367, 0.1864, 0.3401], ["La", 0.0341, 0.0434, 0.7173], ["Ti", 0.9005, 0.8207, 0.9203], ["O", 0.2656, 0.8058, 0.0513], ["O", 0.1107, 0.7136, 0.194], ["Ti", 0.4054, 0.9116, 0.0425], ["O", 0.6513, 0.2634, 0.689], ["Ti", 0.529, 0.7302, 0.7063], ["Ti", 0.0908, 0.5512, 0.8675], ["Ti", 0.5079, 0.0222, 0.6845], ["O", 0.2933, 0.0876, 0.3795], ["La", 0.1846, 0.2269, 0.497], ["O", 0.8734, 0.6007, 0.354], ["O", 0.5385, 0.7474, 0.5444], ["O", 0.0681, 0.0597, 0.5157], ["O", 0.3877, 0.6539, 0.7483], ["La", 0.6019, 0.6623, 0.1167], ["Ti", 0.4288, 0.7305, 0.3974], ["Ti", 0.7231, 0.1684, 0.79], ["Ti", 0.76, 0.9205, 0.6547], ["O", 0.5921, 0.5215, 0.9586], ["Ti", 0.0418, 0.6222, 0.3281], ["O", 0.0817, 0.5305, 0.4735], ["O", 0.0648, 0.8839, 0.9234], ["Ti", 0.6381, 0.8764, 0.4223], ["Ti", 0.4881, 0.3164, 0.5994], ["La", 0.7687, 0.5334, 0.8676], ["Ti", 0.4382, 0.058, 0.3211], ["O", 0.4408, 0.4208, 0.7056], ["O", 0.0887, 0.2755, 0.3064], ["O", 0.4675, 0.9129, 0.3978], ["O", 0.3247, 0.0005, 0.9446], ["O", 0.0592, 0.1926, 0.8931], ["O", 0.4423, 0.1548, 0.6203], ["O", 0.3, 0.3074, 0.2064], ["O", 0.0327, 0.7613, 0.4185], ["O", 0.9619, 0.1623, 0.1086], ["O", 0.8006, 0.5876, 0.0912], ["Ti", 0.9321, 0.2611, 0.2523], ["La", 0.9811, 0.7153, 0.6145], ["O", 0.9207, 0.8374, 0.0893], ["O", 0.8607, 0.1354, 0.3154], ["Ti", 0.9441, 0.4324, 0.5003], ["O", 0.6407, 0.6178, 0.7102], ["O", 0.6006, 0.934, 0.076], ["O", 0.6232, 0.7417, 0.3318], ["O", 0.3944, 0.0305, 0.1661], ["O", 0.97, 0.4358, 0.9027], ["O", 0.8471, 0.3483, 0.1298], ["O", 0.1189, 0.969, 0.1899], ["O", 0.7777, 0.8241, 0.5268], ["O", 0.1105, 0.342, 0.0653], ["O", 0.1295, 0.8705, 0.6526], ["O", 0.9496, 0.6674, 0.8705], ["O", 0.0056, 0.4813, 0.2294], ["O", 0.5999, 0.3717, 0.4877], ["O", 0.6587, 0.5003, 0.2616], ["O", 0.291, 0.7333, 0.4773], ["O", 0.3132, 0.267, 0.9284], ["La", 0.2875, 0.5442, 0.588], ["Ti", 0.1909, 0.2729, 0.8272], ["O", 0.3584, 0.3568, 0.4944], ["O", 0.5933, 0.0672, 0.8299], ["O", 0.2272, 0.5421, 0.2676], ["O", 0.0, 0.3101, 0.577], ["La", 0.2172, 0.145, 0.0912], ["O", 0.4054, 0.5526, 0.1091], ["Ti", 0.8233, 0.4981, 0.2171], ["La", 0.2537, 0.8142, 0.813], ["Ti", 0.9484, 0.2895, 0.9882], ["La", 0.8111, 0.0083, 0.1494], ["O", 0.8472, 0.358, 0.3785], ["O", 0.8584, 0.5248, 0.603], ["O", 0.4855, 0.8117, 0.9283], ["O", 0.2018, 0.5926, 0.9768], ["La", 0.4647, 0.3945, 0.3033], ["O", 0.6939, 0.9859, 0.3271], ["O", 0.2034, 0.1753, 0.7021], ["Ti", 0.2813, 0.6527, 0.1476], ["Ti", 0.0942, 0.8474, 0.0959], ["O", 0.8173, 0.0839, 0.6757]]}, "structure_after_r2scan": {"lattice_angstrom": [[10.991, -0.046, -0.098], [-0.046, 11.606, 0.315], [-0.098, 0.315, 10.715]], "sites_fractional": [["O", 0.7874, 0.2675, 0.9014], ["O", 0.8747, 0.8558, 0.7446], ["O", 0.3817, 0.7736, 0.2163], ["O", 0.6142, 0.014, 0.5582], ["La", 0.6844, 0.5853, 0.47], ["Ti", 0.6454, 0.9198, 0.9376], ["O", 0.7809, 0.019, 0.9316], ["La", 0.7071, 0.1948, 0.4606], ["Ti", 0.1597, 0.4135, 0.1792], ["O", 0.2083, 0.4265, 0.802], ["O", 0.4616, 0.5884, 0.4175], ["La", 0.1674, 0.9118, 0.4228], ["O", 0.3739, 0.9439, 0.6804], ["O", 0.144, 0.63, 0.744], ["O", 0.6204, 0.8728, 0.7477], ["La", 0.399, 0.4375, 0.9441], ["O", 0.7279, 0.7711, 0.9295], ["O", 0.5263, 0.2071, 0.3325], ["La", 0.0341, 0.0292, 0.7205], ["Ti", 0.8988, 0.7843, 0.9149], ["O", 0.2554, 0.7659, 0.0197], ["O", 0.1267, 0.7235, 0.2008], ["Ti", 0.3773, 0.893, 0.0744], ["O", 0.6468, 0.2425, 0.6855], ["Ti", 0.5541, 0.7264, 0.7067], ["Ti", 0.0951, 0.5283, 0.8752], ["Ti", 0.4937, 0.0411, 0.6799], ["O", 0.2967, 0.0913, 0.3367], ["La", 0.2163, 0.2145, 0.4983], ["O", 0.8736, 0.593, 0.3515], ["O", 0.5401, 0.7604, 0.5416], ["O", 0.0836, 0.0622, 0.5137], ["O", 0.4078, 0.6647, 0.751], ["La", 0.62, 0.6686, 0.1069], ["Ti", 0.4258, 0.7407, 0.3939], ["Ti", 0.7244, 0.1534, 0.8077], ["Ti", 0.7507, 0.9303, 0.6532], ["O", 0.59, 0.5101, 0.9553], ["Ti", 0.041, 0.6342, 0.3274], ["O", 0.0853, 0.5534, 0.481], ["O", 0.0572, 0.8668, 0.9027], ["Ti", 0.628, 0.8879, 0.4137], ["Ti", 0.4966, 0.3263, 0.6113], ["La", 0.7645, 0.497, 0.8557], ["Ti", 0.4596, 0.0651, 0.3036], ["O", 0.4566, 0.4208, 0.7262], ["O", 0.1051, 0.2821, 0.2936], ["O", 0.4546, 0.9167, 0.392], ["O", 0.2387, 0.9695, 0.0179], ["O", 0.032, 0.1815, 0.882], ["O", 0.4297, 0.1732, 0.606], ["O", 0.3125, 0.3419, 0.1637], ["O", 0.0151, 0.7671, 0.409], ["O", 0.961, 0.1588, 0.1176], ["O", 0.8088, 0.576, 0.0735], ["Ti", 0.9384, 0.2529, 0.2648], ["La", 0.9729, 0.7104, 0.6186], ["O", 0.9272, 0.821, 0.0831], ["O", 0.8648, 0.1296, 0.3353], ["Ti", 0.9633, 0.4348, 0.5062], ["O", 0.6721, 0.624, 0.6971], ["O", 0.6511, 0.8963, 0.1008], ["O", 0.6278, 0.7586, 0.3247], ["O", 0.4294, 0.0343, 0.1424], ["O", 0.9705, 0.4209, 0.8798], ["O", 0.8529, 0.3438, 0.137], ["O", 0.083, 0.9599, 0.1988], ["O", 0.7773, 0.8547, 0.5142], ["O", 0.1007, 0.3283, 0.047], ["O", 0.1141, 0.8562, 0.6393], ["O", 0.9466, 0.6452, 0.8661], ["O", 0.0151, 0.4979, 0.2183], ["O", 0.6043, 0.386, 0.4927], ["O", 0.6663, 0.5062, 0.2604], ["O", 0.2879, 0.7344, 0.4764], ["O", 0.2987, 0.2372, 0.9346], ["La", 0.2911, 0.5429, 0.5976], ["Ti", 0.1751, 0.2646, 0.8309], ["O", 0.3592, 0.375, 0.5028], ["O", 0.5749, 0.069, 0.837], ["O", 0.2396, 0.5337, 0.2729], ["O", 0.0551, 0.3327, 0.585], ["La", 0.2094, 0.1433, 0.1244], ["O", 0.4244, 0.5716, 0.1171], ["Ti", 0.8323, 0.4902, 0.2115], ["La", 0.2586, 0.8083, 0.7983], ["Ti", 0.9446, 0.2754, 0.986], ["La", 0.8396, 0.9891, 0.1695], ["O", 0.8664, 0.352, 0.3863], ["O", 0.8667, 0.507, 0.6105], ["O", 0.4681, 0.8585, 0.9458], ["O", 0.1927, 0.5413, 0.0216], ["La", 0.4604, 0.4154, 0.3036], ["O", 0.6571, 0.0131, 0.314], ["O", 0.2004, 0.1659, 0.7142], ["Ti", 0.2807, 0.6438, 0.1441], ["Ti", 0.1024, 0.8534, 0.0814], ["O", 0.8164, 0.0813, 0.6784]]}, "run_times": ["r²SCAN and HSE06 on the channel's crystal in our DFT code (8 atoms): 8 s on 16 vCPUs (Intel Xeon).", "melt, quench and vibrations of the glass with PET-MAD, 6 runs (98 atoms): 758 to 932 s each on 4 vCPUs (Intel Xeon).", "r²SCAN relaxation of the glass in our DFT code, 6 runs (98 atoms): 260 to 879 s each on 16 vCPUs (AMD EPYC, Intel Xeon).", "levels of the glass in our DFT code, once with HSE06 and twice with dielectric-dependent PBE0, 6 runs (98 atoms): 252 to 942 s each on 16 vCPUs (AMD EPYC, Intel Xeon).", "melt and quench of the insulator on the channel with PET-MAD, 10 runs (278 atoms): 784 to 2,990 s each on 16 vCPUs (AMD EPYC, Intel Xeon).", "r²SCAN relaxation of the stack in our DFT code, 10 runs (374 atoms): 285 to 459 s each on 16 vCPUs (Intel Xeon)."]}